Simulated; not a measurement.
{"formula": "ZrTeSeS", "space_group": "P2_1/m", "property": "band gap", "method": {"name": "HSE06, without phonons or spin–orbit coupling, but for the values that name the coupling", "program": "dft", "known_error": "In our tests on 27 semiconductors to which it gave under 1 eV, HSE06 missed the measured gap by 0.2 eV on average."}, "notes": ["HSE06's band edges were sought on its k-mesh, at points where the ground state's bands lie at or near their edges, and where its own levels pointed to a narrower gap. So a place that symmetry doesn't fix is usually taken from those bands, and is only rough.", "The change that spin–orbit coupling makes to the gap is from HSE06 made self-consistent with it.", "Coordinates of k are in the reciprocal axes of the conventional cell."], "caution": "The crystal's structure or ground state is in some doubt; see the notes after the results.", "structure": {"cell": {"a": 5.348, "b": 3.793, "c": 9.842, "beta": 100.53}, "sites": [["Zr", "2e", 0.209, 0.25, 0.3605], ["Te", "2e", 0.6371, 0.25, 0.8473], ["Se", "2e", 0.089, 0.25, 0.7935], ["S", "2e", 0.73, 0.25, 0.455]], "relaxed_in": "r²SCAN+rVV10", "starting_structure": "a calculated one from the Open Quantum Materials Database"}, "values": {"band_gap_eV": 0.23, "gap_type": "indirect", "valence_top_at": "near k = (0.14, 0, −0.04)", "conduction_bottom_at": "zone-boundary point k = (0.5, 0, −0.5)", "least_direct_gap_eV": 0.52, "least_direct_gap_at": "near k = (0.5, 0, −0.26)", "band_gap_with_spin_orbit_eV": 0.27, "least_direct_gap_with_spin_orbit_eV": 0.57}, "ground_state": {"method": "r²SCAN+rVV10", "program": "dft", "energy_above_hull_meV_per_atom": 53, "band_gap_eV": 0.0, "band_gap_with_spin_orbit_eV": 0.0, "magnetic_order": "none"}, "notes_on_the_results": {"notes": ["The remaining notes are on the crystal's structure and ground state.", "The ground state's bands, in r²SCAN+rVV10, touch or overlap only slightly, and that functional can close a real gap."]}, "run_times": {"this_property": ["HSE06 single point with band energies, 6 runs (8 atoms): from 16 s (50 k-points, bands at 5 k-points) to 24 s (80 k-points, bands at 11 k-points) on 16 vCPUs (AMD EPYC), summing to 2.0 min.", "HSE06+SOC single point with band energies, 3 runs (8 atoms, 50 k-points): from 1.9 min (bands at 3 k-points) to 2.4 min (bands at 10 k-points) on 16 vCPUs (AMD EPYC), summing to 6.4 min.", "Together these used 2.3 vCPU-hours."]}}